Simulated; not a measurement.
{"formula": "MgZrV2O6", "space_group": "P1", "property": "magnetic ground state among collinear orders", "method": {"name": "r²SCAN+U (U = 1 eV on V)", "program": "dft", "known_error": "On oxides and halides with a U in our tests, it told rightly whether a magnet has a net moment or is an antiferromagnet in 158 of 184, missed measured ordered moments by 0.3 μB on average, and gave an order to 10 of 11 that really have none. Its competing phases and elements may have used any of our builds. Put on one zero, their energies agreed within 0.13 meV per atom in nine of ten, but about one magnetic run in fifty ended in another state."}, "notes": ["The moments are spins alone, and a site's is that within a sphere whose radius is about 0.4 of its atom's shortest bond.", "A label such as V1 counts that element's sites, in the structure's order.", "In our tests on oxides, the gap in r²SCAN with a U missed measured ones by 0.5 eV on average, and was about as often too wide as too narrow.", "With a U, an order of the d orbitals can distort a crystal far more than it really does."], "caution": "Some of these results are doubtful; see the notes after them.", "values": {"magnetic_order": "antiferromagnetic", "kind_of_order_is_decided_in_this_method": true, "net_moment_μB_per_formula_unit": 0.0, "site_moments_μB": {"V1": [1.48, -1.48], "V2": [1.51, -1.51]}, "list_of_orders": [{"order": "parallel spins", "energy_meV_per_magnetic_atom": 0}, {"order": "spins opposed in 1/3 of the V–V pairs at 3.76 Å, 1/3 at 3.82 Å and 1/3 at 5.52 Å", "energy_meV_per_magnetic_atom": 3.6}, {"order": "spins opposed in 1/3 of the V–V pairs at 3.76 Å, 1/3 at 3.82 Å and 2/3 at 5.52 Å", "energy_meV_per_magnetic_atom": 3.8}, {"order": "spins opposed in 1/3 of the V–V pairs at 3.76 Å, 2/3 at 3.82 Å and 1/3 at 5.52 Å", "energy_meV_per_magnetic_atom": 6.4}, {"order": "the ground state's order (spins opposed in 2/3 of the V–V pairs at 3.76 Å, 1/3 at 3.82 Å and 1/3 at 5.52 Å)", "energy_meV_per_magnetic_atom": 7.0}, {"order": "spins opposed in all of the V–V pairs at 3.76 Å, none at 3.82 Å and all at 5.52 Å", "energy_meV_per_magnetic_atom": 11.5}]}, "structure": {"cell": {"a": 5.148, "b": 5.184, "c": 5.496, "alpha": 91.14, "beta": 117.32, "gamma": 119.16}, "sites": [["Mg", "1a", 0, 0, 0], ["Zr", "1a", 0.0073, 0.5021, 0.508], ["V", "1a", 0.5829, 0.7987, 0.3733], ["V", "1a", 0.589, 0.2978, 0.8845], ["O", "1a", 0.0791, 0.4084, 0.167], ["O", "1a", 0.1013, 0.1907, 0.6771], ["O", "1a", 0.489, 0.9142, 0.6733], ["O", "1a", 0.4897, 0.0819, 0.1821], ["O", "1a", 0.7597, 0.5901, 0.6656], ["O", "1a", 0.7609, 0.6828, 0.1729]], "relaxed_in": "r²SCAN+U (U = 1 eV on V)", "starting_structure": "a calculated one from the Alexandria database"}, "ground_state": {"method": "r²SCAN+U", "program": "dft", "energy_above_hull_meV_per_atom": 75}, "notes_on_the_results": {"notes": ["By their coarse meshes of k-points, the list's energies can be several meV off.", "The crystal's relaxation began in space group R3 with 10 atoms in the primitive cell, and didn't keep that symmetry.", "Spins are opposed in all of the V1–V2 pairs at 3.72 Å and in 1/3 at 3.77 Å. The spins form (1 0 −1) layers 2.2 Å apart, two up and two down.", "This is the lowest state found from ten collinear starts. The list's distances and energies, per V, are from rougher runs with fewer k-points, on the structure to which parallel spins first relaxed. With the two compared states relaxed and with the full k-points, this state lies 8.1 meV per V below parallel spins. The list leaves out further states, from +9.2 up.", "This order ends lower than in the list, after a relaxation that strains the crystal by up to 1.4% and shifts atoms by up to 0.05 Å.", "Parallel spins gain 5.8 meV per V by a distortion that changes the crystal's symmetry, to which an opposed order led, and the comparison allows for that.", "The electrons with a U may settle in several states, and this is the lowest that a search found in this cell. The orbitals with a U have less symmetry than the starting structure, and the atoms were free to follow."]}}